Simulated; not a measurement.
{"formula": "La3CoO6", "space_group": "Cmc2_1", "property": "band gap and magnetic moments under pressure", "method": {"name": "r²SCAN+U (U = 2.3 eV on Co), from cells of slightly less and more volume with the shape and atoms relaxed, at 0 K", "program": "dft", "known_error": "In our tests of r²SCAN on nine mostly stiff crystals without moments, the gap's dE/d ln V was on average 1.0 eV from the measured one and its dE/dP 7 meV per GPa, though a soft crystal's error per GPa can be many times that, and those tests say nothing of a magnet's slopes."}, "notes": ["The remaining notes are on the crystal's structure and ground state.", "In our tests on oxides, the gap in r²SCAN with a U missed measured ones by 0.5 eV on average, and was about as often too wide as too narrow.", "r²SCAN+U can choose the wrong magnetic order, or give one to a crystal that really has none."], "values": {"gap_slope_with_pressure_meV_per_GPa": -11.8, "gap_slope_with_log_volume_eV": 1.37, "least_direct_gap_slope_with_log_volume_eV": 1.4, "log_moment_slope_with_log_volume": 0.03, "hydrostatic_bulk_modulus_GPa": 115}, "structure": {"cell": {"a": 9.418, "b": 11.808, "c": 5.691}, "sites": [["La", "4a", 0, 0.1055, 0], ["La", "8b", 0.1972, 0.3898, 0.0411], ["Co", "4a", 0, 0.3144, 0.5754], ["O", "4a", 0, 0.2847, 0.2601], ["O", "4a", 0, 0.4524, 0.7223], ["O", "8b", 0.1514, 0.2403, 0.7472], ["O", "8b", 0.1593, 0.012, 0.2746]], "relaxed_in": "r²SCAN+U (U = 2.3 eV on Co)", "starting_structure": "a calculated one from the Open Quantum Materials Database"}, "ground_state": {"method": "r²SCAN+U", "program": "dft", "energy_above_hull_meV_per_atom": 9, "band_gap_eV": 1.98, "magnetic_order": "ferromagnetic"}, "notes_on_the_results": {"notes": ["With 2% less and more volume (steps of 0.02 in ln V), and the shape and atoms relaxed, in the same magnetic order, the pressure changes by +2.44 and −2.18 GPa, which is a bulk modulus of 115 GPa. Each 1% of volume changes a by 0.39%, b by 0.40% and c by 0.21%.", "The r²SCAN+U gap changes by −26 meV when squeezed and by +28 meV when stretched, so dE/d ln V is 1.37 eV and dE/dP is −11.8 meV per GPa.", "The least direct gap changes by −27 meV when squeezed and by +29 meV when stretched, so its dE/d ln V is 1.40 eV and its dE/dP is −12.2 meV per GPa.", "The integral of the spin density's size, which is 0.41 μB per atom, changes by −0.06% when squeezed and by +0.06% when stretched, so d ln m/d ln V is 0.03. The net moment doesn't change."]}, "run_times": {"this_property": ["r²SCAN+U relaxation in a fixed cell, 6 runs (20 atoms, 120 k-points, spin-polarised): from 60 s (4 steps) to 2.0 min (6 steps) on 16 vCPUs (AMD EPYC), summing to 9.5 min.", "r²SCAN+U single point with band energies, 3 runs (20 atoms, 120 k-points, bands at 41 k-points, spin-polarised): 42 to 47 s each on 16 vCPUs (AMD EPYC), summing to 2.2 min.", "Together these used 3.1 vCPU-hours."]}}